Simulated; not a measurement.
{"formula": "Na2Sr2TeO6", "space_group": "C2/m", "property": "orbital make-up of the electronic states", "method": {"name": "r²SCAN, with Löwdin's projections of the states", "program": "our DFT code", "known_error": "In our tests on 61 crystals, our DFT code and VASP agreed within 0.05 eV on a centre and 1 point on a share nine times in ten, but another choice of orbitals often changes a share by 10 to 60% of itself, and typically moves a centre by 0.1 eV, or by 0.3 for an early metal's d and 0.7 for a metal's p."}, "notes": ["Our DFT code projects the states on free atoms' orbitals, made orthogonal by Löwdin's method, and our own script averages over energy, so counts and shares are approximate.", "A shell's centre is the mean energy of the middle 80% of its filled states, over all its element's atoms, and its marks are the means around their 10% and 90% points. Its count includes its share of the bonds, so a formally empty shell has one too.", "What a shell has below the lowest energy that is counted, as in the 2s bands of N, O and F, is left out, so its count can be short.", "Energies are from the valence-band top, and states are counted down to −12 eV, or −17 for Te 5s. A shell may have gaps between its marks, so its centre is a mean and needn't be a level. Weight in a distant band can pull a mark far out, and the centre too.", "The shares of the highest filled and the lowest empty state are means over any states that are degenerate with them. Those within 0.3 eV can differ, since a flatter band nearby can outweigh that state.", "The empty d shell of Sr is projected on for the shares, and not for the counts.", "The d shell of Sr is wide enough to take in part of the neighbours' states, so its weight in the filled states can be too high.", "These states are calculated without spin–orbit coupling, which would split Te 5p.", "The remaining notes are on the crystal's structure and ground state.", "The gap in r²SCAN is typically 20 to 30% too narrow, by our tests."], "caution": "Some of these results are doubtful; see the notes after them.", "structure": {"cell": {"a": 6.154, "b": 10.409, "c": 5.864, "beta": 103.21}, "sites": [["Na", "4g", 0, 0.1337, 0], ["Sr", "4h", 0, 0.3379, 0.5], ["Te", "2c", 0, 0, 0.5], ["O", "4i", 0.2107, 0, 0.2978], ["O", "8j", 0.1732, 0.1363, 0.689]], "relaxed_in": "r²SCAN", "starting_structure": "a calculated one from the Alexandria database"}, "values": {"filled_shells": {"Te 5s": {"electrons_per_atom": 0.7, "centre_eV": -8.47, "lower_mark_eV": -9.6, "upper_mark_eV": -8.4}, "Te 5p": {"electrons_per_atom": 1.3, "centre_eV": -4.45, "lower_mark_eV": -4.6, "upper_mark_eV": -4.3}, "O 2p": {"electrons_per_atom": 5.2, "centre_eV": -1.56, "lower_mark_eV": -4.2, "upper_mark_eV": -0.3}}, "shares_within_0.3_eV_of_the_valence_band_top_percent": {"O 2p": 96, "Sr 4d": 2, "the rest": 2}, "shares_within_0.3_eV_of_the_conduction_band_bottom_percent": {"O 2p": 18, "Sr 4d": 12, "Te 5s": 11, "the rest": 59}, "shares_of_the_highest_filled_state_percent": {"O 2p": 97, "Sr 4d": 1, "the rest": 2}, "shares_of_the_lowest_empty_state_percent": {"O 2p": 14, "Sr 4d": 12, "Te 5s": 10, "the rest": 63}}, "ground_state": {"method": "r²SCAN", "program": "our DFT code", "energy_above_hull_meV_per_atom": 93, "magnetic_order": "none"}, "notes_on_the_results": {"notes": ["The rest of the states lies in shells that aren't named, such as most elements' outer s, or in no orbital, as between the atoms. At the conduction-band bottom it is so large that the named shells are a poor description. Most metals' empty p shells aren't projected on, so their neighbours' counts and shares take in part of that weight."]}, "run_times": {"this_property": ["Our DFT code, r²SCAN single point with density of states, 2 runs (11 atoms, 5×5×5 k-mesh, 1,210-point k-mesh for the density of states): 12 to 23 s each on 16 vCPUs.", "Of these, the runs added for the analysis of the shells (methods run: r²SCAN) used 6.1 vCPU-minutes.", "Of these, the runs added for the analysis of the band edges (methods run: r²SCAN) used 3.2 vCPU-minutes.", "A calculation may also rest on runs that weren't added for it."]}}